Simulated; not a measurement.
{"formula": "HgCd3S4", "space_group": "Pmn2_1", "property": "electronic permittivity and Born charges", "method": {"name": "HSE06 perturbation theory, with the ions held, on the structure from r²SCAN+rVV10", "program": "dft", "known_error": "In our tests of HSE06 on 19 crystals without moments, the electronic permittivity was typically 2% from the measured one, and at worst 35% too low."}, "notes": ["The indices and the reflectance, at normal incidence, hold well below the gap and above the vibrations, and the polarisability is by Clausius and Mossotti's relation. A single permittivity is a mean over directions, and the single index and the reflectance follow from the mean electronic permittivity. The principal indices are listed lowest first, and the birefringence is their spread.", "Tensors have x along a and y in the plane of a and b, and a Born tensor is that of the atom at its site's listed position, with a row for each direction of the field. An element's sites are numbered in the structure's order.", "The structure's stability wasn't tested in HSE06.", "The values leave out spin–orbit coupling.", "The remaining notes are on the crystal's structure and ground state.", "Without spin–orbit coupling, a narrow gap in r²SCAN+rVV10 of a compound of Sb, Te, Hg or Tl can be too wide as well as too narrow."], "caution": "Some of these results are doubtful; see the notes after them.", "values": {"electronic_permittivity": 5.6, "refractive_index": 2.37, "principal_refractive_indices": [2.359, 2.364, 2.376], "birefringence": 0.017, "reflectance_below_the_gap": 0.165, "electronic_polarisability_Å3_per_formula_unit": 29.1, "electronic_permittivity_tensor": [[5.59, 0, 0], [0, 5.56, 0], [0, 0, 5.64]], "born_charges_e": [{"site": "Hg", "mean": 2.51, "tensor": [[2.51, 0, 0], [0, 2.45, 0.01], [0, 0.01, 2.58]]}, {"site": "Cd1", "mean": 2.19, "tensor": [[2.24, 0, 0], [0, 2.08, 0.09], [0, -0.14, 2.24]]}, {"site": "Cd2", "mean": 2.2, "tensor": [[2.12, 0.07, -0.11], [-0.13, 2.22, -0.04], [0.12, 0.07, 2.25]]}, {"site": "S1", "mean": -2.24, "tensor": [[-2.16, 0, 0], [0, -2.15, 0], [0, 0, -2.42]]}, {"site": "S2", "mean": -2.26, "tensor": [[-2.15, 0, 0], [0, -2.33, -0.07], [0, -0.03, -2.3]]}, {"site": "S3", "mean": -2.29, "tensor": [[-2.34, -0.09, -0.05], [-0.01, -2.25, -0.03], [-0.05, -0.01, -2.29]]}]}, "structure": {"cell": {"a": 8.297, "b": 7.186, "c": 6.758}, "sites": [["Hg", "2a", 0, 0.1666, 0], ["Cd", "2a", 0, 0.8337, 0.4994], ["Cd", "4b", 0.2501, 0.3333, 0.4993], ["S", "2a", 0, 0.1667, 0.3787], ["S", "2a", 0, 0.8311, 0.8747], ["S", "4b", 0.2483, 0.6657, 0.3747]], "relaxed_in": "r²SCAN+rVV10", "starting_structure": "a calculated one from the Alexandria database"}, "ground_state": {"method": "r²SCAN+rVV10", "program": "dft", "energy_above_hull_meV_per_atom": 13, "magnetic_order": "none"}, "notes_on_the_results": {"notes": ["Those differ slightly, which adds to the error of any difference between the runs, and can by itself fail a check.", "The field's k-mesh was a little too coarse. So HSE06's response is corrected by two thirds of the change that r²SCAN shows from that mesh to a converged one, since HSE06's electronic permittivity changed by about that share in our tests. Uncorrected, the mean electronic permittivity is 5.49.", "Where the gap without exact exchange is narrow or closed, as it is here, HSE06's electronic permittivity can be far off."]}, "run_times": {"this_property": ["HSE06 single point (16 atoms, 24 k-points): 36 s on 16 vCPUs (AMD EPYC).", "HSE06 DFPT permittivity and Born charges with their ground state (16 atoms, 24 k-points): 19 min on 32 vCPUs (AMD EPYC).", "r²SCAN DFPT permittivity and Born charges with their ground state (16 atoms, 24 k-points): 2.1 min on 16 vCPUs (AMD EPYC).", "r²SCAN DFPT permittivity and Born charges with their ground state (16 atoms, 72 k-points, 336-point k-mesh for the density and further k-points of its own for the field's response): 2.8 min on 16 vCPUs (AMD EPYC).", "Together these used 11 vCPU-hours."]}}